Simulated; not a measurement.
{"formula": "Sr2La3PaN6", "space_group": "C2/m", "property": "spin–orbit splittings at the band edges", "method": {"name": "r²SCAN with spin–orbit coupling", "program": "dft", "known_error": "In our tests on 11 semiconductors with no atom heavier than tellurium, r²SCAN's split-off energies were typically 5% under the measured ones (in Carrier and Wei, arXiv:cond-mat/0403409), while its gaps are usually too narrow, and its spin splittings have had only one test against measurement (Sakano et al., arXiv:1205.3005)."}, "notes": ["The bands, and so the gap, were made self-consistent with spin–orbit coupling, with no atom moved.", "The crystal has an inversion, which with time reversal keeps every level twofold, so no band's spins are split.", "Coordinates of k are in the reciprocal axes of the conventional cell.", "The remaining notes are on the crystal's structure and ground state.", "Few compounds of Pa have been made, so a missing competing phase is likelier than usual.", "With spin–orbit coupling a gap in r²SCAN is usually too narrow, so it needn't be nearer the real one than the gap without."], "structure": {"cell": {"a": 6.443, "b": 11.178, "c": 6.384, "beta": 109.58}, "sites": [["Sr", "4g", 0, 0.167, 0], ["La", "2c", 0, 0, 0.5], ["La", "4h", 0, 0.3379, 0.5], ["Pa", "2b", 0, 0.5, 0], ["N", "4i", 0.2902, 0, 0.2494], ["N", "8j", 0.2229, 0.3573, 0.2424]], "relaxed_in": "r²SCAN", "starting_structure": "a calculated one from the Alexandria database"}, "values": {"r²SCAN_gap_without_the_coupling_eV": 0.99, "r²SCAN_gap_with_the_coupling_eV": 0.82, "valence_top_at": "zone-boundary point k = (0.5, 0.5, −0.5)", "conduction_bottom_at": "zone-boundary point k = (0.5, 0.5, −0.5)", "valence_spin_splitting_meV": 0, "valence_spin_splitting_coefficient_α_eV_Å": 0, "conduction_spin_splitting_meV": 0, "conduction_spin_splitting_coefficient_α_eV_Å": 0}, "ground_state": {"method": "r²SCAN", "program": "dft", "energy_above_hull_meV_per_atom": 13, "magnetic_order": "none"}, "notes_on_the_results": {"notes": ["Without the coupling, neither edge is a threefold level that lies clear of the other bands, so no split-off energy is given.", "The remaining notes are on the crystal's structure and ground state.", "At its size, the gap in r²SCAN is typically 20 to 40% too narrow, by our tests, and can be under half the real one."]}, "run_times": {"this_property": ["r²SCAN+SOC single point with band energies (12 atoms, 36 k-points, with a search for the band edges over many further k-points): 19 s on 16 vCPUs (Intel Xeon)."]}}